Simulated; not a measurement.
{"formula": "C15H26Br2N2Zn", "space_group": "P1", "property": "Bader charges", "method": {"name": "r²SCAN+rVV10, with Bader's analysis of the density", "program": "our DFT code", "known_error": "In our tests on over 100 crystals, our DFT code's and VASP's mean charges of an element differed by 0.01 e in the median, and by about 0.3 e at most, in perchlorates, where our DFT code's match a calculation with all the electrons."}, "notes": ["Sites are numbered by element in the order of the structure's list, and are given only where an element's atoms differ by 0.05 e or more.", "A Bader charge is not an oxidation state: in a salt it's usually smaller, and in an alloy it also counts how the atoms share the space.", "Our own script averages the atoms' charges, and gives any maximum of the density on a bond between two like atoms of a non-metal or metalloid to those atoms.", "The remaining notes are on the crystal's structure and ground state.", "In a crystal of molecules, the gap in r²SCAN+rVV10 was typically 35 to 45% narrower than by G₀W₀ in our tests."], "values": {"mean_charges_e": {"N": -1.09, "H": 0.02, "Zn": 1.08, "C": 0.13, "Br": -0.63}, "charges_of_unlike_sites_e": {"H1": 0.02, "H2": 0.03, "H3": 0.0, "H4": 0.0, "H5": -0.01, "H6": 0.03, "H7": 0.0, "H8": -0.01, "H9": 0.03, "H10": 0.04, "H11": 0.02, "H12": 0.03, "H13": 0.02, "H14": 0.04, "H15": 0.04, "H16": 0.03, "H17": -0.01, "H18": 0.02, "H19": 0.04, "H20": 0.04, "H21": 0.01, "H22": 0.0, "H23": 0.03, "H24": 0.02, "H25": 0.01, "H26": 0.01, "C1": 0.01, "C2": 0.02, "C3": 0.29, "C4": 0.29, "C5": 0.01, "C6": 0.03, "C7": 0.28, "C8": 0.0, "C9": 0.02, "C10": 0.29, "C11": 0.3, "C12": 0.01, "C13": 0.03, "C14": 0.29, "C15": 0.02}, "mean_basin_volumes_Å3": {"N": 8.4, "H": 6.5, "Zn": 11.9, "C": 7.6, "Br": 41.4}}, "structure": {"cell": {"a": 7.313, "b": 7.52, "c": 8.991, "alpha": 97.41, "beta": 112.58, "gamma": 110.78}, "sites": [["N", "1a", -0.006, 0.0045, -0.0025], ["N", "1a", 0.1355, 0.7966, 0.8013], ["H", "1a", 0.0083, 0.2865, 0.0056], ["H", "1a", 0.0438, 0.5039, 0.814], ["H", "1a", 0.0384, 0.6211, 0.397], ["H", "1a", 0.1289, 0.7241, 0.2295], ["H", "1a", 0.1199, 0.9841, 0.3306], ["H", "1a", 0.1469, 0.3075, 0.4578], ["H", "1a", 0.2197, 0.6077, 0.1092], ["H", "1a", 0.2532, 0.4172, 0.3289], ["H", "1a", 0.2639, 0.6438, 0.688], ["H", "1a", 0.3172, 0.8874, 0.67], ["H", "1a", 0.3239, 0.2097, 0.1309], ["H", "1a", 0.3913, 0.166, 0.4119], ["H", "1a", 0.4211, 0.7851, 0.9721], ["H", "1a", 0.45, 0.0274, 0.9613], ["H", "1a", 0.4675, 0.9718, 0.2313], ["H", "1a", 0.6483, 0.3782, 0.641], ["H", "1a", 0.6573, 0.4203, 0.3661], ["H", "1a", 0.6771, 0.614, 0.6173], ["H", "1a", 0.6864, 0.7573, 0.8555], ["H", "1a", 0.7396, 0.0915, 0.9148], ["H", "1a", 0.796, 0.7914, 0.0748], ["H", "1a", 0.7977, 0.0718, 0.2068], ["H", "1a", 0.8087, 0.5035, 0.9462], ["H", "1a", 0.8583, 0.3529, 0.4925], ["H", "1a", 0.8465, 0.3138, 0.1943], ["H", "1a", 0.9275, 0.7701, 0.4629], ["Zn", "1a", 0.0258, 0.014, 0.7778], ["C", "1a", 0.1502, 0.7139, 0.1157], ["C", "1a", 0.1426, 0.2767, 0.3341], ["C", "1a", 0.1915, 0.7491, 0.6635], ["C", "1a", 0.2188, 0.0706, 0.1416], ["C", "1a", 0.2233, 0.1184, 0.3139], ["C", "1a", 0.3058, 0.9159, 0.121], ["C", "1a", 0.342, 0.8859, 0.9651], ["C", "1a", 0.7593, 0.5162, 0.6344], ["C", "1a", 0.8072, 0.4733, 0.4863], ["C", "1a", 0.8385, 0.7972, 0.9705], ["C", "1a", 0.9052, 0.1502, 0.0204], ["C", "1a", 0.9094, 0.2019, 0.1913], ["C", "1a", 0.9323, 0.6464, 0.957], ["C", "1a", 0.9695, 0.6091, 0.8016], ["C", "1a", 0.9886, 0.6588, 0.492], ["Br", "1a", 0.334, 0.3133, 0.8303], ["Br", "1a", 0.6869, 0.968, 0.5618]], "relaxed_in": "r²SCAN+rVV10", "starting_structure": "a measured one from the Crystallography Open Database"}, "ground_state": {"method": "r²SCAN+rVV10", "program": "our DFT code", "energy_above_hull_meV_per_atom": 91, "magnetic_order": "none"}, "notes_on_the_results": {"notes": ["The basins leave out 3% of the cell, where the density is under 0.001 electrons per bohr³.", "The remaining notes are on the crystal's structure and ground state.", "Its volume ends 6% smaller than in the measured structure from which it began. The calculation leaves out thermal and zero-point expansion."]}, "run_times": {"this_property": ["Our DFT code, r²SCAN+rVV10 single point with Bader charges (46 atoms, 100 k-points): 52 s on 16 vCPUs (Intel Xeon)."]}}